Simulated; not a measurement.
{"formula": "K3NaPt2O6", "space_group": "C2/m", "property": "effective masses", "method": {"name": "r²SCAN without spin–orbit coupling or phonons, as the bare bands' conductivity masses, averaged over each edge's carriers at 300 K", "program": "The DFT code and BoltzTraP2 26.3.1", "known_error": "We have no test on the edges of a gap that may lie between d levels, whose masses depend strongly on the functional."}, "notes": ["A carrier's mass is the harmonic mean over directions.", "The distance to the next band is the least at one k-point, among the states within 0.1 eV of the edge.", "Coordinates of k are in the reciprocal axes of the conventional cell.", "The remaining notes are on the crystal's structure and ground state.", "In our tests on compounds of Rh, Ir, Pd, Pt or Au with oxygen or a halogen, the gap in r²SCAN was typically 30 to 50% narrower than HSE06's, which may itself be too wide."], "caution": "Some of these results are doubtful; see the notes after them.", "values": {"electron_mass_mₑ": 2.6, "electron_masses_by_direction_mₑ": {"at 20° from a": 1.5, "along b": 2.5, "at 20° from the normal to the ab plane": 10}, "electron_density_of_states_mass_mₑ": 6.0, "effective_density_of_conduction_states_at_300_K_per_cm3": 3.6e+20, "conduction_bottom_at": "near k = (0.59, 0, −0.5)", "distance_to_the_next_conduction_band_eV": 0.2, "hole_mass_mₑ": 1.9, "hole_masses_by_direction_mₑ": {"at 4° from a": 1.2, "along b": 1.5, "at 4° from the normal to the ab plane": 8.1}, "hole_density_of_states_mass_mₑ": 3.7, "effective_density_of_valence_states_at_300_K_per_cm3": 1.8e+20, "valence_top_at": "zone-boundary point k = (0, 1, 0)", "distance_to_the_next_valence_band_eV": 0.26}, "structure": {"cell": {"a": 5.593, "b": 9.688, "c": 6.127, "beta": 107.83}, "sites": [["K", "2a", 0, 0, 0], ["K", "4g", 0, 0.3412, 0], ["Na", "2d", 0, 0.5, 0.5], ["Pt", "4h", 0, 0.1668, 0.5], ["O", "4i", 0.2001, 0, 0.6765], ["O", "8j", 0.2404, 0.3198, 0.6792]], "relaxed_in": "r²SCAN", "starting_structure": "a calculated one from the Open Quantum Materials Database"}, "ground_state": {"method": "r²SCAN", "program": "dft", "energy_above_hull_meV_per_atom": 15, "magnetic_order": "none"}, "notes_on_the_results": {"notes": ["HSE06 puts the conduction bottom near k = (0.7, 0, −0.3), so the electrons' masses may differ from these.", "The gap of these bands, 1.81 eV, is well under HSE06's with spin–orbit coupling, 3.09, so their edges may be other states than the real ones, or have other shapes."]}, "run_times": {"this_property": ["r²SCAN single point with band energies, 5 runs (12 atoms, 4×4×4 k-mesh): from 8 s (bands at 297 k-points) to 11 s (bands at 320 k-points) on 16 vCPUs (Intel Xeon), summing to 46 s.", "r²SCAN single point with band energies (12 atoms, 4×4×4 k-mesh, bands at 1 k-point): 8 s on 4 vCPUs (Intel Xeon).", "BoltzTraP2, band interpolation and Boltzmann transport (12 atoms, 5 bands, 634 irreducible k-points): 8 s on 4 vCPUs (Intel Xeon).", "Together these used 13 vCPU-minutes."]}}